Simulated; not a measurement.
{"formula": "YMn4Ga4Al4", "space_group": "I4/mmm", "property": "relaxed structure and formation energy", "method": {"name": "r²SCAN", "program": "dft", "known_error": "On magnetic metals in our tests, it missed measured formation enthalpies by 0.08 eV per atom and volumes by 2% on average. Its competing phases and elements may have used any of our builds. Put on one zero, their energies agreed within 0.13 meV per atom in nine of ten, but about one magnetic run in fifty ended in another state."}, "notes": ["A learned potential took the relaxation's first steps, and DFT finished it. No distortion of lower symmetry was looked for, except any that an order of spins or orbitals brings, so the crystal may be unstable against one.", "The hull is built from a list of measured and predicted phases of these elements, in the same method. Most of those were relaxed by a learned potential and then loosely by DFT, which in a few left the potential's cell as it was.", "In our tests the cohesive energies of 22 transition metals missed by 0.4 eV per atom on average, and a compound carries its elements' errors in proportion.", "The states at the Fermi level are averaged over about 0.1 eV.", "Our list of phases has no other structure of this formula, so none was compared.", "r²SCAN can give a metal moments that are too large, or that the real one lacks, and can choose the wrong order."], "structure": {"cell": {"a": 8.758, "c": 5.28}, "sites": [["Y", "2a", 0, 0, 0], ["Mn", "8f", 0.25, 0.25, 0.25], ["Ga", "8i", 0.3374, 0, 0], ["Al", "8j", 0.2718, 0.5, 0]], "relaxed_in": "r²SCAN", "before_relaxation": {"source": "a calculated one, made by putting other elements into a structure from the Materials Project or the Crystallography Open Database and relaxing it with the learned potential PET-OMat", "space_group": "I4/mmm", "cell": {"a": 8.754, "c": 5.171}, "sites": [["Y", "2a", 0, 0, 0], ["Mn", "8f", 0.25, 0.25, 0.25], ["Ga", "8i", 0.3328, 0, 0], ["Al", "8j", 0.2748, 0.5, 0]]}}, "values": {"formation_energy_eV_per_atom": -0.335, "energy_above_hull_meV_per_atom": 53, "cohesive_energy_eV_per_atom": 3.62, "band_gap_eV": 0.0, "states_at_fermi_level_per_eV_per_atom": 0.46, "unenhanced_sommerfeld_coefficient_mJ_per_K2_per_mol_of_atoms": 1.09, "density_g_per_cm3": 5.7, "volume_Å3_per_atom": 15.58, "magnetic_order": "ferromagnetic", "kind_of_order_is_decided_in_this_method": true, "net_moment_μB_per_formula_unit": 11.03, "dimensions_of_bonding": 3, "is_polar": false, "nearest_neighbours_Å": {"Mn–Al": 2.56, "Mn–Ga": 2.67, "Y–Ga": 2.96}, "neighbours": {"Y": "4 Ga at 2.96 Å, 8 Al at 3.31 Å and 8 Mn at 3.37 Å", "Mn": "4 Al at 2.56 Å, 2 Mn at 2.64 Å, 4 Ga at 2.67 Å and 2 Y at 3.37 Å [icosahedron]", "Ga": "4 Mn at 2.67 Å, 4 Al (2 at 2.77 and 2 at 2.81 Å), 5 Ga (1 at 2.85 and 4 at 3.32 Å) and 1 Y at 2.96 Å", "Al": "4 Mn at 2.56 Å, 4 Ga (2 at 2.77 and 2 at 2.81 Å), 2 Al at 2.83 Å and 2 Y at 3.31 Å [distorted icosahedron]"}, "lowest_mixture_of_other_formulas": [{"formula": "Y2MnGa6", "space_group": "Fm-3m", "share_of_atoms": 0.346, "formation_energy_eV_per_atom": -0.586, "structure_is_by_analogy": true}, {"formula": "MnAl", "space_group": "P4/mmm", "share_of_atoms": 0.327, "formation_energy_eV_per_atom": -0.324, "structure_is_from": "the Materials Project"}, {"formula": "Mn3Al5", "space_group": "I4/mmm", "share_of_atoms": 0.231, "formation_energy_eV_per_atom": -0.283, "structure_is_from": "Alexandria"}, {"formula": "MnGa4", "space_group": "Im-3m", "share_of_atoms": 0.096, "formation_energy_eV_per_atom": -0.14, "structure_is_from": "the Materials Project"}], "energy_above_that_mixture_meV_per_atom": 53}, "notes_on_the_results": {"notes": ["The formation energy is relative to hcp Y (ferromagnetic in r²SCAN, unlike the real metal; the moments lower that metal by about 40 meV per Y atom), antiferromagnetic δ-Mn (lower in r²SCAN than its usual form), α-Ga and fcc Al."]}, "run_times": {"relaxation_and_ground_state": ["The learned potential PET-OMat, first guess at the structure, which DFT may not use (13 atoms): 9 s on 4 vCPUs (Intel Xeon).", "r²SCAN single point, 4 runs (13 atoms): from 6 s (45 k-points, spin-polarised) to 22 s (500 k-points, spin-polarised) on 4 vCPUs (AMD EPYC), summing to 45 s.", "r²SCAN single point, 12 runs (spin-polarised): from 10 s (13 atoms, 256 k-points, light settings) to 1.7 min (26 atoms, 324 k-points) on 16 vCPUs (AMD EPYC), summing to 5.9 min.", "r²SCAN relaxation (13 atoms, 180 k-points, spin-polarised, 7 steps): 45 s on 4 vCPUs (Intel Xeon Platinum 8375C).", "r²SCAN relaxation (26 atoms, 120 k-points, spin-polarised, 5 steps): 7 s on one H100 GPU.", "r²SCAN relaxation, 2 runs (spin-polarised): 21 s (26 atoms, 90 k-points, 6 steps) and 21 s (13 atoms, 180 k-points, 7 steps) on 16 vCPUs (AMD EPYC).", "r²SCAN single point (26 atoms, 24 k-points, spin-polarised): 27 s on 4 vCPUs (AMD EPYC).", "r²SCAN relaxation (26 atoms, 90 k-points, spin-polarised, 7 steps): 37 s on 16 vCPUs (AMD EPYC).", "r²SCAN single point with band energies (13 atoms, 648 k-points, bands at 139 k-points, spin-polarised): 17 s on 16 vCPUs (AMD EPYC).", "Together these used 2.1 vCPU-hours and 7 s of an H100."]}}